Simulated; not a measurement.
{"formula": "BaAu2SbAs", "space_group": "P2_1/m", "property": "surface energy and work function", "of": {"face": "(1 0 0)", "termination": "Sb, with BaAuAs at 0.28 Å beneath it as cut"}, "method": {"name": "r²SCAN+rVV10 on a slab", "program": "dft", "known_error": "In our r²SCAN tests, work functions were 0.2 eV too low on average and up to 0.7 (37 faces of 16 crystals), and five elements' mean surface energies within 21% of measurement; compounds' are untested."}, "notes": ["The surface stress is rough: in our test on one face of a metal, it went from 0.8 to 1.9 N/m with the mesh and the thickness.", "The slab is bare and stoichiometric. A learned potential (PET-OMat) chose its cut and starting positions, from which r²SCAN+rVV10 relaxed it. A reconstruction may have been missed, and no other thickness was tried.", "The values leave out spin–orbit coupling."], "structure": {"cell": {"a": 4.886, "b": 4.757, "c": 10.537, "beta": 91.39}, "sites": [["Ba", "2e", 0.2377, 0.25, 0.2618], ["Au", "2e", 0.2527, 0.25, 0.6066], ["Au", "2e", 0.8121, 0.25, 0.0018], ["Sb", "2e", 0.3048, 0.25, 0.869], ["As", "2e", 0.7495, 0.25, 0.5012]], "relaxed_in": "r²SCAN+rVV10", "starting_structure": "a calculated one from the Open Quantum Materials Database", "slab": {"atoms": 30, "thickness_A": 14.7, "surface_cell": {"a": 4.76, "b": 10.54, "gamma": 90.0}}}, "values": {"surface_energy_J_per_m2": 0.73, "work_function_eV": 4.01, "tensile_surface_stress_averaged_over_directions_N_per_m": 1.4, "outer_atoms_move_out_from_slab_middle_A": {"Sb": 0.16}}, "ground_state": {"method": "r²SCAN+rVV10", "program": "dft", "energy_above_hull_meV_per_atom": 0, "magnetic_order": "none"}, "notes_on_the_results": {"notes": ["The cut breaks 12.0 Ba–Au (3.69 to 3.97 Å), 8.0 Ba–Sb (3.56 Å), 4.0 Au–As (2.69 Å), 4.0 Au–Sb (2.82 Å) and 4.0 Ba–As (3.51 Å) bonds per nm², for the two new faces together.", "Another cut of this face gives 0.76 J/m²."]}, "run_times": {"this_property": ["The learned potential PET-OMat, first guess at the structure, which DFT may not use (10 atoms): 10 s on 4 vCPUs (Intel Xeon).", "The learned potential PET-OMat, screening and relaxations of candidate slabs, 4 runs (at most 112 atoms): from 35 s (1 face) to 4.0 min (14 faces) on 16 vCPUs, summing to 5.8 min.", "r²SCAN+rVV10 relaxation in a fixed cell, 4 runs (cell with vacuum): from 74 s (30 atoms, 32 k-points, 5 steps) to 2.5 min (30 atoms, 32 k-points, 7 steps) on 16 vCPUs (Intel Xeon), summing to 6.5 min.", "r²SCAN+rVV10 single point, 7 runs: from 32 s (10 atoms, 1,008 k-points) to 3.9 min (30 atoms, 72 k-points, cell with vacuum) on 16 vCPUs (Intel Xeon), summing to 13 min.", "Together these used 6.7 vCPU-hours.", "These runs were for 4 cuts of its faces together."]}}